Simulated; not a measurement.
{"material": "Ti₅Si₃ on AlAs(110)", "family": "semiconductors under one contact", "design": {"semiconductor": "AlAs", "face": "(110)", "contact": "Ti5Si3"}, "name": "Ti₅Si₃ on AlAs(110)", "semiconductor": "AlAs", "semiconductor_face": "(110)", "contact": "Ti5Si3", "contact_structure": "Mn₅Si₃ type", "contact_space_group": "P6_3/mcm", "spin": "none, so any magnetic order is left out", "terminating_element": null, "segregated_element": null, "method": "Periodic cells of alternating semiconductor and contact, each with two interfaces and its own orientation of the contact, which takes the strain. The learned potential PET-MAD chose each cell's endings and arrangement. Our DFT code then relaxed all but the semiconductor's middle in r²SCAN (PAW, 480 eV). A barrier joins r²SCAN's Fermi level to the bulk's HSE06 band edges through the electrostatic potential in that middle, with spin–orbit coupling in the valence edge. It and the interface energy are means of the cell's two interfaces. The interface energy is against the bulk semiconductor and the strained contact, whose strain energy is the learned potential's, at the chemical potentials given, which are in the middle of any range that is left free, and against the pure element for any added atoms. That with no reservoir has each cell at the potentials that favour it least, of those that the two crystals allow. A relaxation has settled once its forces are under 0.12 eV/Å and the next step promises under 0.03 eV, or once they are under 0.35 eV/Å and two steps have gained under 0.03 eV.", "check_against_measurements": {"summary": "The calculated electron barriers were compared with 84 published values, for cleanly laid metals and a few silicides on 16 semiconductors, and their difference between two semiconductors under one contact was 0.42 eV off (root mean square), or 0.38 eV without two partly finished cases. Diamond, SiC, GaN and ZnO were then set aside, as their barriers had been 0.6 to 1.2 eV off in separate checks of changing the contact, and on the other eleven it was 0.30 eV off, against 0.58 eV for predicting none, with barriers that were 0.16 eV too low on average, and nearly 0.4 eV on ZnS, ZnTe and CdTe. The difference between two contacts on one III–V crystal was worse than predicting none, and so was that between two nitrides or other such compounds on Si or Ge. On Ge, counting a later comparison, six of the seven contacts that were calculated under 0.35 eV measure 0.49 to 0.60. The ordered alloys, InAs, GaSb, AlSb, AlP, BP, BAs, BeTe, CdSe, the polar faces of CdS, compound contacts on any of these but Si and Ge, hole barriers, interface energies and the effect of changing the face are unchecked.", "properties": {"electron barrier": {"bar": "missed, with an error in a change of 0.42 eV, against a bar of 0.40 and 1.50 for predicting no change, once two partly finished cases are counted", "least_change_taken_as_resolved": "0.45 eV"}}, "failed": {"a barrier's change between two contacts on one III–V crystal": "an error in a change of 0.22 eV, against a bar of 0.40 and 0.17 for predicting no change", "a barrier's change between two nitrides or other such compounds on Si or Ge": "an error in a change of 0.36 eV, against a bar of 0.40 and 0.26 for predicting no change"}}, "notes": ["with one cell, the barrier is that of the arrangement found, and another search could give a different one", "arsenic's chemical potential is against its layers as r²SCAN relaxed them, which lie much further apart than in grey arsenic", "every interface is clean and at 0 K; the search lets the outer 3 to 4 Å of each crystal mix, which for a reactive metal can take up most or all of the contact, as that may be only 11 Å thick", "the search is short and can miss the lowest arrangement, and the barriers have no image lowering or band bending", "the k-mesh is shifted to leave out the zone's centre, so states at a band's very edge aren't sampled; a negative barrier means that the Fermi level lies in the band, and its size is rough", "VASP supplied the band edges' small steps from the k-mesh to the true extrema, and the spin–orbit shift"], "caution": "Some of these results are doubtful; see the notes after them.", "electron_barrier_eV": 0.73, "hole_barrier_eV": 1.27, "hse06_band_gap_eV": 1.99, "interface_energy_J_per_m2": 1.06, "interface_energy_with_no_reservoir_J_per_m2": 1.96, "values_are": "means over the cells", "cells_without_a_result": 0, "barrier_standard_error_eV": 0.26, "barrier_standard_error_is": "from the difference between a cell's two interfaces", "chemical_potentials_against_the_elements_eV": {"Al": -0.63, "As": -0.63, "Ti": -0.65, "Si": -1.08}, "cells": [{"contact_face": "(10-10)", "contact_strains_percent": [-3.8, -6.6], "area_angstrom2": 68.4, "formula": "Al36As41Si24Ti47", "electron_barrier_eV": 0.73, "hole_barrier_eV": 1.27, "interface_energy_J_per_m2": 1.06, "rough_electron_barriers_at_the_semiconductors_upper_and_lower_faces_from_the_field_in_its_middle_eV": [0.99, 0.46], "k_mesh": [4, 4, 1], "largest_force_eV_per_angstrom": 0.055, "relaxation_settled": true, "thickest_mixed_layer_angstrom": 0.0, "contact_atoms": 71, "contact_atoms_over_3.6_angstrom_from_the_semiconductors": 49, "structure_from_the_learned_potential": {"lattice_angstrom": [[4.014, 5.676, 0.0], [-8.028, 5.676, 0.0], [-2.8, 0.625, 40.409]], "species": ["Ti", "Ti", "Ti", "Ti", "Si", "Si", "Si", "Si", "Si", "Si", "Si", "Si", "Ti", "Ti", "Ti", "Ti", "Ti", "Ti", "Ti", "Ti", "As", "As", "Al", "As", "As", "As", "Al", "Al", "Al", "Al", "Al", "As", "As", "As", "Al", "As", "Al", "As", "Al", "As", "Al", "As", "Al", "As", "Al", "As", "Al", "As", "Al", "As", "Al", "As", "Al", "As", "Al", "As", "Al", "As", "Al", "As", "Al", "As", "Al", "As", "Al", "As", "Al", "As", "Al", "As", "Al", "As", "Al", "As", "Al", "As", "As", "As", "Al", "As", "Al", "Al", "Al", "As", "Al", "Al", "As", "As", "Al", "Al", "As", "Al", "As", "As", "As", "As", "As", "Ti", "Ti", "Ti", "Ti", "Ti", "Ti", "Ti", "Si", "Si", "Si", "Si", "Ti", "Ti", "Ti", "Ti", "Ti", "Ti", "Ti", "Ti", "Ti", "Ti", "Ti", "Ti", "Si", "Si", "Si", "Si", "Si", "Si", "Si", "Si", "Ti", "Ti", "Ti", "Ti", "Ti", "Ti", "Ti", "Ti", "Ti", "Ti", "Si", "Si", "Si", "Si", "Ti", "Ti", "Ti", "Ti", "Ti", "Ti"], "cartesian_positions_angstrom": [[-3.999, 5.696, -15.226], [-0.015, 2.817, -15.214], [-2.011, 4.246, -15.21], [-6.019, 7.094, -15.139], [2.194, 3.922, -14.691], [-6.209, 4.595, -14.674], [1.746, 7.426, -14.646], [-1.745, 6.733, -14.62], [-3.848, 3.84, -13.579], [-0.196, 4.72, -13.567], [0.175, 1.066, -13.34], [-4.183, 7.412, -13.317], [-4.013, 9.924, -12.928], [-2.02, 8.54, -12.602], [2.042, 5.638, -12.586], [-0.001, 7.093, -12.499], [-1.627, 2.862, -12.445], [1.604, 2.822, -12.41], [-2.419, 5.634, -12.382], [-5.593, 5.638, -12.334], [-3.933, 3.816, -11.246], [-0.018, 4.36, -11.238], [-3.962, 11.036, -10.359], [2.154, 7.11, -10.21], [-2.031, 7.267, -10.184], [-6.131, 7.121, -10.145], [-4.036, 5.876, -9.832], [0.034, 6.055, -9.555], [-1.979, 2.811, -8.071], [-5.98, 8.475, -8.059], [-2.051, 8.559, -8.018], [-4.035, 9.959, -8.101], [-3.998, 4.239, -8.007], [0.028, 4.222, -7.948], [-4.014, 5.676, -6.021], [-2.007, 7.095, -6.021], [-8.028, 5.676, -6.021], [-6.021, 7.095, -6.021], [0.0, 5.676, -6.021], [-2.007, 1.419, -6.021], [-2.007, 8.514, -4.014], [-4.014, 4.257, -4.014], [-6.021, 8.514, -4.014], [-4.014, 9.934, -4.014], [-2.007, 2.838, -4.014], [0.0, 4.257, -4.014], [-4.014, 5.676, -2.007], [-2.007, 7.095, -2.007], [0.0, 0.0, -2.007], [-6.021, 7.095, -2.007], [0.0, 5.676, -2.007], [-2.007, 1.419, -2.007], [-2.007, 8.514, 0.0], [-4.014, 4.257, 0.0], [-6.021, 8.514, 0.0], [-4.014, 9.934, 0.0], [-2.007, 2.838, 0.0], [0.0, 4.257, 0.0], [-4.014, 5.676, 2.007], [-2.007, 7.095, 2.007], [-8.028, 5.676, 2.007], [-6.021, 7.095, 2.007], [0.0, 5.676, 2.007], [-2.007, 1.419, 2.007], [-2.007, 8.514, 4.014], [-4.014, 4.257, 4.014], [2.007, 2.838, 4.014], [-4.014, 9.934, 4.014], [-2.007, 2.838, 4.014], [0.0, 4.257, 4.014], [-4.014, 5.676, 6.021], [-2.007, 7.095, 6.021], [-8.028, 5.676, 6.021], [-6.021, 7.095, 6.021], [0.0, 5.676, 6.021], [-2.007, 1.419, 6.021], [-3.993, 4.229, 7.966], [0.038, 4.185, 8.017], [-2.044, 8.619, 7.946], [-4.062, 10.012, 8.122], [-2.007, 2.812, 8.019], [-5.967, 8.444, 8.102], [-0.038, 5.77, 9.856], [-2.094, 7.144, 9.851], [-3.87, 5.407, 10.094], [3.92, 5.786, 10.167], [-5.912, 6.912, 10.131], [1.917, 7.257, 10.142], [-2.716, 3.577, 11.749], [-1.115, 7.661, 11.993], [-0.444, 4.847, 12.106], [-5.175, 7.825, 12.281], [-4.621, 10.256, 12.326], [-2.47, 10.227, 13.706], [1.487, 7.225, 13.789], [0.929, 2.308, 13.832], [-3.127, 5.384, 13.871], [1.386, 4.707, 14.056], [-3.052, 7.864, 14.15], [-0.823, 6.289, 14.225], [-4.357, 3.299, 14.38], [-1.247, 3.574, 14.4], [3.668, 6.101, 14.584], [-5.316, 6.384, 14.756], [-0.148, 4.944, 16.286], [-1.44, 7.64, 16.295], [2.603, 4.686, 16.351], [-4.21, 7.902, 16.398], [-2.674, 10.044, 16.414], [1.32, 7.176, 16.414], [-2.905, 5.416, 16.458], [1.071, 2.541, 16.456], [-4.338, 3.429, 18.032], [-0.334, 0.571, 18.036], [-5.276, 6.34, 18.061], [-1.266, 3.486, 18.032], [-4.813, 9.139, 18.563], [-0.794, 6.294, 18.479], [-2.79, 7.718, 18.553], [1.2, 4.873, 18.541], [-2.571, 10.186, 19.009], [1.438, 7.339, 19.005], [-3.024, 5.246, 19.019], [0.972, 2.405, 19.019], [-4.575, 7.339, 20.41], [-0.573, 4.511, 20.387], [-1.018, 8.079, 20.39], [2.98, 5.256, 20.404], [-4.811, 4.872, 20.846], [-0.799, 2.041, 20.856], [-6.818, 6.3, 20.867], [-2.802, 3.45, 20.863], [-3.272, 9.172, 21.35], [0.74, 6.332, 21.354], [-2.332, 6.259, 21.353], [1.68, 3.424, 21.358], [-4.706, 7.174, 23.072], [-0.682, 4.342, 23.052], [-3.416, 4.726, 23.02], [0.586, 1.916, 23.045], [-6.204, 5.02, 23.022], [-2.178, 2.167, 23.047], [-0.9, 8.252, 23.061], [3.106, 5.416, 23.062], [-2.314, 6.289, 24.613], [1.682, 3.425, 24.737], [-3.296, 9.134, 24.624], [0.752, 6.325, 24.732]]}, "structure_relaxed_in_r2scan": {"lattice_angstrom": [[4.014, 5.676, 0.0], [-8.028, 5.676, 0.0], [-2.765, 0.65, 40.414]], "species": ["Ti", "Ti", "Ti", "Ti", "Si", "Si", "Si", "Si", "Si", "Si", "Si", "Si", "Ti", "Ti", "Ti", "Ti", "Ti", "Ti", "Ti", "Ti", "As", "As", "Al", "As", "As", "As", "Al", "Al", "Al", "Al", "Al", "As", "As", "As", "Al", "As", "Al", "As", "Al", "As", "Al", "As", "Al", "As", "Al", "As", "Al", "As", "Al", "As", "Al", "As", "Al", "As", "Al", "As", "Al", "As", "Al", "As", "Al", "As", "Al", "As", "Al", "As", "Al", "As", "Al", "As", "Al", "As", "Al", "As", "Al", "As", "As", "As", "Al", "As", "Al", "Al", "Al", "As", "Al", "Al", "As", "As", "Al", "Al", "As", "Al", "As", "As", "As", "As", "As", "Ti", "Ti", "Ti", "Ti", "Ti", "Ti", "Ti", "Si", "Si", "Si", "Si", "Ti", "Ti", "Ti", "Ti", "Ti", "Ti", "Ti", "Ti", "Ti", "Ti", "Ti", "Ti", "Si", "Si", "Si", "Si", "Si", "Si", "Si", "Si", "Ti", "Ti", "Ti", "Ti", "Ti", "Ti", "Ti", "Ti", "Ti", "Ti", "Si", "Si", "Si", "Si", "Ti", "Ti", "Ti", "Ti", "Ti", "Ti"], "cartesian_positions_angstrom": [[-4.023, 5.711, -15.244], [-0.049, 2.84, -15.24], [-2.046, 4.257, -15.206], [-6.054, 7.102, -15.122], [2.128, 3.957, -14.718], [-6.188, 4.581, -14.71], [1.739, 7.435, -14.688], [-1.788, 6.748, -14.665], [-3.909, 3.878, -13.58], [-0.208, 4.707, -13.576], [0.09, 1.112, -13.345], [-4.178, 7.415, -13.314], [-4.023, 9.959, -13.008], [-2.033, 8.537, -12.574], [1.972, 5.672, -12.558], [-0.05, 7.111, -12.599], [-1.678, 2.878, -12.482], [1.597, 2.85, -12.437], [-2.459, 5.638, -12.428], [-5.618, 5.644, -12.354], [-3.933, 3.806, -11.226], [-0.065, 4.329, -11.236], [-3.984, 10.967, -10.399], [2.146, 7.077, -10.173], [-2.014, 7.249, -10.164], [-6.163, 7.098, -10.158], [-4.041, 5.876, -9.868], [0.034, 6.004, -9.572], [-1.986, 2.808, -8.083], [-5.98, 8.464, -8.072], [-2.052, 8.562, -8.025], [-4.04, 9.954, -8.092], [-4.001, 4.256, -8.003], [0.026, 4.208, -7.924], [-4.014, 5.676, -6.021], [-2.007, 7.095, -6.021], [-8.028, 5.676, -6.021], [-6.021, 7.095, -6.021], [0.0, 5.676, -6.021], [-2.007, 1.419, -6.021], [-2.007, 8.514, -4.014], [-4.014, 4.257, -4.014], [-6.021, 8.514, -4.014], [-4.014, 9.934, -4.014], [-2.007, 2.838, -4.014], [0.0, 4.257, -4.014], [-4.014, 5.676, -2.007], [-2.007, 7.095, -2.007], [0.0, 0.0, -2.007], [-6.021, 7.095, -2.007], [0.0, 5.676, -2.007], [-2.007, 1.419, -2.007], [-2.007, 8.514, 0.0], [-4.014, 4.257, 0.0], [-6.021, 8.514, 0.0], [-4.014, 9.934, 0.0], [-2.007, 2.838, 0.0], [0.0, 4.257, 0.0], [-4.014, 5.676, 2.007], [-2.007, 7.095, 2.007], [-8.028, 5.676, 2.007], [-6.021, 7.095, 2.007], [0.0, 5.676, 2.007], [-2.007, 1.419, 2.007], [-2.007, 8.514, 4.014], [-4.014, 4.257, 4.014], [2.007, 2.838, 4.014], [-4.014, 9.934, 4.014], [-2.007, 2.838, 4.014], [0.0, 4.257, 4.014], [-4.014, 5.676, 6.021], [-2.007, 7.095, 6.021], [-8.028, 5.676, 6.021], [-6.021, 7.095, 6.021], [0.0, 5.676, 6.021], [-2.007, 1.419, 6.021], [-3.975, 4.241, 7.956], [0.039, 4.183, 8.011], [-2.021, 8.626, 7.948], [-4.065, 9.984, 8.096], [-2.006, 2.798, 8.038], [-5.978, 8.426, 8.115], [-0.009, 5.762, 9.862], [-2.049, 7.152, 9.837], [-3.82, 5.427, 10.097], [3.903, 5.718, 10.169], [-5.929, 6.845, 10.111], [1.938, 7.249, 10.161], [-2.772, 3.586, 11.77], [-1.15, 7.69, 12.007], [-0.482, 4.844, 12.103], [-5.335, 7.753, 12.287], [-4.697, 10.122, 12.282], [-2.402, 10.225, 13.738], [1.487, 7.218, 13.822], [0.888, 2.308, 13.923], [-3.139, 5.404, 13.876], [1.364, 4.709, 14.055], [-3.186, 7.929, 14.089], [-0.832, 6.298, 14.202], [-4.335, 3.288, 14.281], [-1.299, 3.614, 14.381], [3.666, 6.008, 14.457], [-5.334, 6.366, 14.845], [-0.155, 4.966, 16.271], [-1.462, 7.69, 16.265], [2.614, 4.729, 16.335], [-4.191, 7.928, 16.392], [-2.691, 10.051, 16.429], [1.304, 7.18, 16.443], [-2.893, 5.469, 16.454], [1.083, 2.6, 16.483], [-4.347, 3.476, 18.003], [-0.33, 0.624, 18.017], [-5.27, 6.37, 18.058], [-1.264, 3.514, 18.017], [-4.811, 9.177, 18.526], [-0.79, 6.33, 18.456], [-2.782, 7.749, 18.547], [1.202, 4.922, 18.524], [-2.58, 10.224, 19.01], [1.431, 7.384, 19.016], [-3.013, 5.274, 19.017], [0.977, 2.448, 19.029], [-4.582, 7.383, 20.4], [-0.575, 4.544, 20.377], [-0.998, 8.118, 20.376], [2.996, 5.293, 20.392], [-4.807, 4.912, 20.844], [-0.797, 2.08, 20.869], [-6.814, 6.338, 20.888], [-2.797, 3.489, 20.89], [-3.262, 9.206, 21.337], [0.744, 6.358, 21.36], [-2.327, 6.305, 21.34], [1.682, 3.468, 21.351], [-4.73, 7.197, 23.051], [-0.708, 4.369, 23.046], [-3.428, 4.785, 23.018], [0.582, 1.965, 23.048], [-6.187, 5.044, 23.021], [-2.166, 2.191, 23.049], [-0.866, 8.307, 23.041], [3.142, 5.462, 23.049], [-2.314, 6.346, 24.595], [1.673, 3.49, 24.722], [-3.274, 9.15, 24.612], [0.782, 6.334, 24.717]]}}], "notes_on_the_results": {"notes": ["in cell 1 the two interfaces together are rich in the semiconductor's anions, as the search could choose among a face's endings and add atoms; a real contact with fewer to draw on could have another barrier", "the search could add or remove atoms at the chemical potentials given, as if from a reservoir, and the interface energy includes what that gained; had the two crystals been their only source, with pure elements left over, the same cells would give 1.96 J/m², or less if those elements reacted in turn"]}, "run_times": ["structure search with the learned potential PET-MAD (148 atoms): 768 s on 16 vCPUs (AMD EPYC).", "r²SCAN relaxation in our DFT code (148 atoms): 355 s on 16 vCPUs (AMD EPYC).", "r²SCAN single point in our DFT code (148 atoms): 970 s on 16 vCPUs (AMD EPYC)."]}